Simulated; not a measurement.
{"subject": "Segregation of B as an interstitial to the Σ5 (210)[001] symmetric tilt boundary of NiAl (CsCl type)", "series": ["Guests as interstitials at the Σ5 (210)[001] symmetric tilt boundary of NiAl (CsCl type), in which the guest changes", "B as an interstitial at the grain boundaries of NiAl (CsCl type), in which the boundary changes"], "method": "Plane-wave PAW r²SCAN, at a cutoff of 480 eV, with no spin–orbit coupling, zero-point energy or entropy. The periodic cell has 176 sites and one guest for every 0.73 nm² of the boundary, 8.6 Å from its images. Its size is fixed, and its second boundary, whose atoms are held, is 14.4 Å away. The learned potential PET-MAD proposed forms at the boundary from 66 starts. r²SCAN relaxed 5 of those forms, mostly the likeliest to be lowest. The perfect crystal, in a cell of 128 sites, was searched likewise. Throughout, the perfect crystal included, the guest is an added atom. It may prefer another sort of site, which isn't compared here. A guest beside a vacancy wasn't tried, and a large one may lie lower there. Relaxations ran to 0.015 eV/Å, looser than the program's default, on 5 k-points with a Gaussian smearing of 0.25 eV. Each energy is a single point on 27 k-points, at a smearing of 0.15 eV, with a search for lower electronic states, extrapolated to no smearing. In those the program solves a few k-points and interpolates to the rest, which isn't its default, and the search's trials take a coarser mesh. The other cells' meshes are about as dense. The other methods are such single points on r²SCAN's lowest structures, scaled to their own volume of NiAl: PBEsol (360 eV, lengths × 0.9993) and RPBE (360 eV, lengths × 1.0186). Neighbours are an element's atoms up to 1.25 times as far as its nearest. A segregation energy is a form's energy less that of the guest's lowest form in the perfect crystal, so a negative one means that the boundary binds it. Whether the guest would dissolve or precipitate isn't tested.", "known_errors": "In our tests on 6 cases in conducting compounds, twice the area moved the lowest segregation energy by 0.03 eV on average (3% of the mean size, and at most 0.05 eV), and the change in the work of separation by 0.02 eV on average (2% of the mean size, and at most 0.03 eV). Harder searches on other potentials found a form over 0.05 eV lower, in the bulk or at the boundary, in 1 of 20 random cases, and on the faces in 1 of 20. The wider cells were of NiAl, RuAl and TiN, the searches were in those, ZrN and TaN, and neither had a silicide or an antisite. An added guest in a conducting compound has many forms. ", "lab_check": "Too few measurements could be compared to pass or fail our segregation energies in conducting compounds. Against the only one, a loosely measured free energy in NiAl, r²SCAN bound the guest too strongly, by 438% of the measured size.", "clean_boundary": {"method": "r²SCAN", "crystal": "CsCl type", "sigma": 5, "disorientation_deg": 36.87, "energy_J_m2": 1.189, "excess_volume_A": 0.34, "work_of_separation_J_m2": 3.28, "roomiest_hole_radius_A": 1.98, "roomiest_hole_radius_in_the_bulk_A": 1.6, "repeat_in_coincidence_cells": 1, "found_by": "A search of 932 trials on interatomic potentials, ranked by the learned PET-MAD, varied the grains' slide, the boundary's number of atoms and its repeat, at the crystal's composition. r²SCAN relaxed the lowest candidates, and this is the lowest of those that ended soundly, or the simplest that ties with it."}, "in_the_perfect_crystal": [{"form": "interstitial", "r²SCAN": {"nearest_site_of_the_clean_cell_A": 1.43, "guest_to_neighbours_A": {"Ni": [1.79, 1.79], "Al": [2.13, 2.13, 2.13, 2.13]}, "guest_Voronoi_volume_A3": 8.1, "largest_move_of_the_host_A": 0.36, "guest_Bader_charge_e": -1.79}}], "at_the_boundary": [{"form": "interstitial, 0.3 Å from the plane", "such_places_per_nm2": 5.45, "r²SCAN": {"nearest_site_of_the_clean_cell_A": 1.92, "guest_to_neighbours_A": {"Ni": [2.06, 2.06, 2.07, 2.08, 2.08], "Al": [2.16, 2.19, 2.19]}, "guest_Voronoi_volume_A3": 8.0, "largest_move_of_the_host_A": 0.25, "guest_Bader_charge_e": -1.32, "segregation_energy_eV": -3.28}}, {"form": "interstitial, 0.4 Å from the plane", "such_places_per_nm2": 5.45, "r²SCAN": {"nearest_site_of_the_clean_cell_A": 1.66, "guest_to_neighbours_A": {"Ni": [1.85, 1.89, 1.89], "Al": [2.05, 2.28, 2.28]}, "guest_Voronoi_volume_A3": 8.6, "largest_move_of_the_host_A": 0.3, "guest_Bader_charge_e": -1.35, "segregation_energy_eV": -1.81}}, {"form": "interstitial, 1.8 Å from the plane", "such_places_per_nm2": 5.45, "r²SCAN": {"nearest_site_of_the_clean_cell_A": 1.12, "guest_to_neighbours_A": {"Ni": [1.99, 1.99, 2.19, 2.2, 2.29, 2.4], "Al": [2.11, 2.29, 2.32]}, "guest_Voronoi_volume_A3": 8.3, "largest_move_of_the_host_A": 1.0, "guest_Bader_charge_e": -1.09, "segregation_energy_eV": -1.7}}], "lowest_form": {"segregation_energy_eV": {"r²SCAN": -3.28, "PBEsol": -3.13, "RPBE": -2.82}, "agreement": "The methods agree on the sign. In r²SCAN, PBEsol and RPBE the boundary binds the guest. They span 0.46 eV, or 14% of the largest."}, "cohesion": {"method": "The cell is parted at the weakest cut that was found for the clean boundary (others may be as weak) by 13 Å of vacuum, with a dipole correction, and relaxed. The change in the work of separation is the guest's energy on the faces less that in its lowest form at the boundary (Rice and Wang's measure), so a positive one strengthens it and a negative one embrittles it. This is ideal brittle parting, with no plasticity, and it matters only as far as the guest gathers there. r²SCAN relaxed 1 of the potential's forms on the faces.", "lab_check": "Too few measurements could be compared to pass or fail our changes to cohesion in conducting compounds. r²SCAN had the right sign for 0 of 2 guests that mechanical tests find to strengthen NiAl's boundaries, or for 2 of 2 with the guest left where the cut finds it. No other compound was checked.", "doubts": ["Some of these results are doubtful; see the notes after them."], "with_the_guest_in_its_lowest_form_on_or_just_under_either_face": {"form": "added, in the outermost plane of a face that ends in Al and Ni", "r²SCAN": {"guest_to_neighbours_A": {"Ni": [1.96, 1.96, 2.0, 2.0], "Al": [2.23]}, "largest_move_of_the_host_A": 0.2, "guest_Bader_charge_e": -0.43, "change_in_work_function_eV": 0.18, "segregation_energy_eV": -3.45}, "change_in_work_of_separation_eV_per_guest": {"r²SCAN": -0.18, "PBEsol": -0.18, "RPBE": -0.08}, "at_this_coverage": {"r²SCAN": {"J_m2": -0.04, "percent_of_the_clean_work": -1.2}}, "agreement": "The methods agree on the sign. In r²SCAN, PBEsol and RPBE it lowers the work of separation of the boundary. They span 0.10 eV, or 56% of the largest."}, "with_the_guest_left_where_that_cut_finds_it": "the same form", "notes_on_the_results": {"doubts": ["In r²SCAN, on the faces, the cell without the guest is magnetic, which may be an artefact."]}}, "structure": {"about": "The lowest form at the boundary, relaxed in r²SCAN, in Å, from the guest outwards. The boundary is normal to z.", "cell": [[5.728, 6.404, 0.0], [-5.728, 6.404, 0.0], [0.0, 0.0, 28.848]], "atoms": "B 0.00 0.00 0.00; Ni -1.43 -1.48 -0.02; Ni 1.43 -1.48 -0.02; Ni 0.00 -0.81 1.90; Ni 1.37 1.03 -1.18; Ni -1.37 1.03 -1.18; Al 0.00 -0.92 -1.96; Al -1.56 0.94 1.22; Al 1.56 0.94 1.22; Al 0.00 2.97 -0.39; Ni 0.00 1.64 3.05; Al 0.00 -3.45 -0.45; Al -2.89 -0.83 -1.83; Al 2.89 -0.83 -1.83; Al 0.00 1.72 -3.11; Ni 2.91 -0.93 1.97; Ni -2.91 -0.93 1.97; Al -1.42 -2.84 2.22; Al 1.43 -2.84 2.22; Ni -1.47 -2.79 -2.43; Ni 1.47 -2.78 -2.43; Al -1.45 -0.28 3.74; Al 1.45 -0.28 3.74; Ni -1.44 -0.19 -3.76; Ni 1.45 -0.19 -3.76; Al 2.86 2.95 -0.43; Al -2.86 2.96 -0.43; Al -1.43 3.52 2.26; Al 1.43 3.52 2.26; Ni -2.93 1.65 3.04; Ni 2.93 1.65 3.04; Al -4.33 0.84 1.10; Al 4.33 0.84 1.10; Al -2.83 1.73 -3.10; Al 2.83 1.73 -3.10; Ni -4.29 -1.52 0.00; Ni 4.29 -1.52 0.00; Ni -1.40 3.62 -2.40; Ni 1.41 3.62 -2.40; Ni -4.29 1.11 -1.27; Ni 4.29 1.11 -1.27; Ni 0.00 -2.23 4.23; Al 0.00 -2.12 -4.39; Al 0.00 -4.65 -3.12; Ni 0.00 -4.74 2.98; Ni 0.00 0.36 5.61; Ni -2.86 -2.27 4.28; Ni 2.87 -2.27 4.28; Al -1.44 2.26 4.95; Al 1.45 2.26 4.95; Al -2.88 -2.10 -4.36; Al 2.88 -2.10 -4.36; Al 0.00 0.47 -5.67; Ni -4.30 -0.16 -3.74; Ni 4.30 -0.16 -3.74; Ni -1.42 2.40 -5.00; Ni 1.42 2.40 -5.00; Al -4.31 -0.29 3.76; Al 4.32 -0.29 3.76; Ni 0.00 5.47 1.96; Al 0.00 5.59 -1.80; Ni 0.00 4.13 4.29; Al 0.00 4.31 -4.35; Ni -2.88 0.36 5.62; Ni 2.88 0.36 5.62; Al -2.86 0.47 -5.67; Al 2.86 0.47 -5.67; Ni -1.44 -4.01 -5.00; Ni 1.45 -4.01 -5.00; Al -1.43 -1.58 6.22; Al 1.43 -1.58 6.22; Al -1.41 -4.13 4.95; Al 1.41 -4.13 4.95; Ni -1.44 -1.46 -6.30; Ni 1.44 -1.46 -6.30; Ni 0.00 2.91 6.85; Al 0.00 3.03 -6.92; Ni 0.00 -3.49 6.86; Al 0.00 -3.38 -6.92; Al -1.43 0.97 7.53; Al 1.44 0.97 7.53; Al -4.29 -1.59 6.23; Al 4.30 -1.59 6.23; Ni -4.30 -1.45 -6.28; Ni 4.30 -1.45 -6.28; Ni -1.43 1.10 -7.61; Ni 1.43 1.10 -7.61; Ni -2.87 2.91 6.85; Ni 2.88 2.91 6.85; Al -2.85 3.03 -6.92; Al 2.86 3.03 -6.92; Al 0.00 -5.93 -5.67; Ni 0.00 -0.97 8.16; Al 0.00 -0.80 -8.22; Ni 0.00 -6.05 5.65; Ni -2.86 -0.97 8.16; Ni 2.86 -0.97 8.16; Al -4.29 0.97 7.54; Al 4.30 0.97 7.54; Al -2.86 -0.80 -8.22; Al 2.87 -0.80 -8.22; Ni -4.29 1.11 -7.60; Ni 4.30 1.11 -7.60; Ni -1.43 -2.73 -8.81; Ni 1.44 -2.73 -8.81; Al -1.43 -2.89 8.80; Al 1.43 -2.89 8.80; Ni 0.00 1.57 9.44; Al -1.43 3.51 8.79; Al 1.44 3.51 8.79; Ni -1.42 3.67 -8.82; Ni 1.43 3.67 -8.82; Al 0.00 1.78 -9.51; Ni 0.00 5.43 8.17; Al 0.00 5.61 -8.22; Ni -2.86 1.57 9.45; Ni 2.87 1.57 9.45; Al -2.86 1.78 -9.51; Al 2.87 1.78 -9.51; Al -1.43 -0.34 10.09; Al 1.43 -0.34 10.09; Ni -1.43 -0.09 -10.16; Ni 1.44 -0.09 -10.16; Al 0.00 -4.62 -9.50; Ni 0.00 -4.84 9.46; Al 0.01 -2.07 -10.69; Ni 0.00 -2.25 10.73; Al -4.29 -0.34 10.09; Al 4.30 -0.34 10.09; Ni -4.29 -0.09 -10.15; Ni 4.30 -0.09 -10.15; Al -2.86 -2.07 -10.69; Al 2.87 -2.07 -10.69; Ni -2.86 -2.25 10.73; Ni 2.87 -2.25 10.73; Ni 0.00 4.15 10.73; Al 0.01 4.34 -10.69; Al -1.43 2.22 11.32; Al 1.43 2.22 11.32; Ni -1.43 2.42 -11.44; Ni 1.44 2.42 -11.44; Ni 0.00 0.32 12.04; Al -1.43 -4.19 11.33; Al 1.44 -4.19 11.33; Ni -1.43 -3.98 -11.44; Ni 1.44 -3.98 -11.44; Al 0.01 0.53 -12.18; Ni -2.86 0.32 12.03; Ni 2.87 0.32 12.03; Al -2.86 0.53 -12.18; Al 2.87 0.53 -12.18; Ni -1.43 -1.42 -12.47; Ni 1.44 -1.42 -12.47; Al -1.43 -1.62 12.66; Al 1.44 -1.62 12.66; Ni -4.29 -1.42 -12.47; Ni 4.30 -1.42 -12.47; Ni 0.01 2.85 13.16; Ni 0.00 -6.08 12.03; Al 0.01 -5.87 -12.18; Al -1.43 4.78 12.66; Al 1.44 4.78 12.66; Ni 0.01 -3.55 13.16; Al 0.01 -3.20 -13.33; Al 0.01 3.21 -13.33; Ni -2.86 2.85 13.16; Ni 2.87 2.85 13.16; Al -2.86 -3.20 -13.33; Al -2.86 3.21 -13.33; Al -1.43 1.04 14.03; Al 1.44 1.04 14.03; Ni 0.01 -0.87 -14.42; Al -4.29 1.04 14.03; Al 4.30 1.04 14.03; Ni -2.86 -0.87 -14.42; Ni 2.87 -0.87 -14.42; Ni 0.01 5.53 -14.42"}, "run_times": ["relaxations with the learned potential PET-MAD, which propose the guest's sites, 3 runs (128 to 176 atoms): 136 to 260 s each on 16 vCPUs (AMD EPYC).", "r²SCAN relaxation, 17 runs (128 to 177 atoms): 86 to 510 s each on 8 vCPUs (AMD EPYC).", "r²SCAN single point, with a search for lower electronic states, in the DFT code, 5 runs (128 to 177 atoms): 30 to 138 s each on one H200.", "r²SCAN single point, with a search for lower electronic states, in the DFT code, 2 runs (129 to 176 atoms): 258 to 771 s each on 16 vCPUs (AMD EPYC).", "PBEsol stresses of the perfect crystal, for its lattice, in the DFT code (2 atoms): 5 s on 16 vCPUs (AMD EPYC).", "PBEsol single point, with a search for lower electronic states, in the DFT code, 2 runs (128 to 129 atoms): 56 to 61 s each on 16 vCPUs (AMD EPYC).", "RPBE stresses of the perfect crystal, for its lattice, in the DFT code (2 atoms): 7 s on 16 vCPUs (AMD EPYC).", "RPBE single point, with a search for lower electronic states, in the DFT code, 2 runs (128 to 129 atoms): 88 to 92 s each on 16 vCPUs (AMD EPYC).", "r²SCAN single point, with a search for lower electronic states, in the DFT code (177 atoms): 51 s on one H100.", "PBEsol single point, with a search for lower electronic states, in the DFT code, 3 runs (176 to 177 atoms): 21 to 29 s each on one H200.", "RPBE single point, with a search for lower electronic states, in the DFT code, 4 runs (176 to 177 atoms): 21 to 36 s each on one H200.", "r²SCAN relaxation, 3 runs (176 to 177 atoms): 12 to 18 s each on one H100.", "PBEsol single point, with a search for lower electronic states, in the DFT code (176 atoms): 36 s on one H100."]}